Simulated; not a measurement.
{"formula": "YRh", "space_group": "Pm-3m", "property": "relaxed structure and ground state", "method": {"name": "PBE+D3", "program": "dft", "in_general": "The crystal is relaxed with density functional theory in a plane-wave PAW code, using PBE+D3, with spin. That is PBE, a GGA functional, with the D3(BJ) correction for dispersion forces. DFT starts from a learned potential's guess (PET-MAD or PET-OMat) where that lies near the starting structure, and from the starting structure too where the guess goes far. A few collinear magnetic orders are tried wherever a moment survives, and the relaxation keeps the starting symmetry unless such an order lowers it. All this is at 0 K, for perfectly ordered crystals, without zero-point energy, spin–orbit coupling or a Hubbard U."}, "values": {"volume_Å3_per_atom": 19.5, "density_g_per_cm3": 8.17, "formation_energy_eV_per_atom": -0.84, "band_gap_eV": 0.0, "magnetic_order": "none"}, "structure": {"cell": {"a": 3.391}, "sites": [["Y", "1a", 0, 0, 0], ["Rh", "1b", 0.5, 0.5, 0.5]], "relaxed_in": "PBE+D3", "starting_structure": "a measured one from the Crystallography Open Database", "before_relaxation": {"space_group": "Pm-3m", "cell": {"a": 3.407}, "sites": [["Y", "1a", 0, 0, 0], ["Rh", "1b", 0.5, 0.5, 0.5]]}}, "measured": ["Measured at an unlisted temperature: a = 3.407 Å (Dwight et al., Acta Crystallographica 18, 835, 1965; COD 2310893). The relaxed volume is 1.4% smaller."], "notes_on_the_results": {"notes": ["Relaxed YRh: space group Pm-3m, 2 atoms in the primitive cell, 19.50 Å³ per atom, 8.17 g/cm³", "Neighbours: Y has 8 Rh at 2.94 Å and 6 Y at 3.39 Å. Rh has 8 Y at 2.94 Å and 6 Rh at 3.39 Å.", "Formation energy: −0.840 eV per atom, from hcp Y (space group P6_3/mmc) and fcc Rh (space group Fm-3m).", "Magnetism: no moments. No lower state came from starting with parallel spins.", "Band gap (PBE+D3): none, so it is a metal. The density of states at the Fermi level, averaged over about 0.1 eV, is 0.47 per eV per atom."]}, "run_times": {"this_calculation": ["PBE+D3 single point, 4 runs (2 atoms): from 2 s (256 k-points, spin-polarised) to 3 s (1,372 k-points, spin-polarised, light settings) on 4 vCPUs (AMD EPYC), summing to 10 s.", "PBE+D3 relaxation, 2 runs (2 atoms): 4 s (2,916 k-points, 5 steps) and 5 s (5,488 k-points, 4 steps) on 4 vCPUs (AMD EPYC).", "PBE+D3 single point with band energies (2 atoms, 1,024 k-points, bands at 190 k-points): 3 s on 4 vCPUs (AMD EPYC).", "s-dftd3, D3 dispersion energies at several volumes (2 atoms): 1 s on 4 vCPUs (Intel Xeon).", "Together these used 92 vCPU-seconds."]}}